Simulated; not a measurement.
{"formula": "YBiF6", "space_group": "Fm-3m", "property": "lattice thermal conductivity", "of": {"temperature_K": 300}, "method": {"name": "the phonons' Boltzmann equation with three-phonon, four-phonon and isotope scattering, and wave-like tunnelling between branches, on forces from r²SCAN", "program": "The DFT code, phono3py 4.13 and FourPhonon 1.3, with our own scripts for the force constants", "known_error": "In our tests near 300 K, some in PBEsol, crystals that were too anharmonic for this method or had imaginary modes came out at 0.3 to 4 times the measured value."}, "notes": ["The crystal is taken as perfectly ordered, and any mixing of its elements on one kind of site, as in a solid solution, would usually lower the conductivity, and greatly if their masses differ widely.", "Wavevectors q are in the reciprocal axes of the conventional cell.", "The vibrations are calculated without spin–orbit coupling, which can shift them with such heavy atoms.", "The remaining notes are on the crystal's structure and ground state.", "Without spin–orbit coupling, the gap in r²SCAN of a compound of Pb, Bi or Po can be far wider than the real one, as it is in PbTe and Bi₂Te₃.", "With spin–orbit coupling a gap in r²SCAN is usually too narrow, so it needn't be nearer the real one than the gap without."], "caution": "Some of these results are doubtful; see the notes after them.", "structure": {"cell": {"a": 8.882}, "sites": [["Y", "4a", 0, 0, 0], ["Bi", "4b", 0.5, 0.5, 0.5], ["F", "24e", 0.245, 0, 0]], "relaxed_in": "r²SCAN", "starting_structure": "a calculated one from the Alexandria database"}, "values": {"conductivity_W_per_m_K": null}, "ground_state": {"method": "r²SCAN", "program": "dft", "energy_above_hull_meV_per_atom": 117, "magnetic_order": "none"}, "notes_on_the_results": {"notes": ["The conductivity isn't settled, since at 300 K the calculated widths of its phonons are on average 69.2% of their frequencies, counting none as over 100%, and we trust this perturbation theory only up to 8%. Without four-phonon scattering, whose calculated rates are unsure once they are so high, the mean width would be 32.9%. The fitted force constants give no imaginary phonon.", "The solution itself came to 0.52 W/(m K), as a mean over directions. That and the figures below may be far off, and count as no values. In our tests, crystals that were too anharmonic mostly came out at 0.4 to 0.9 times their measured conductivities, but CuI at 4 times. The force constants were fitted to the forces in 62 randomly displaced supercells, with Born charges found by perturbation theory with r²SCAN.", "The heat capacity is 1.71 MJ/(m³ K). In displacements as large as classical thermal motion's, the cubic forces are 24% of the harmonic ones. The strongest bonds set that figure, which says little of a loosely held atom. Over all the modes, most of which carry little heat, the phonons' widths are on average 69.2% of their frequencies, and would be 32.9% without four-phonon scattering. Four-phonon collisions make 54% of the scattering of those that carry the heat.", "Half of the heat is carried by phonons below 107 cm⁻¹, and nine tenths below 240, in a spectrum that reaches 567 and whose widest gap runs from 257 to 335. Half is carried by free paths of over 0.19 nm, in modes that hold 11% of the heat capacity. Half is carried by phonons that are faster than 2.6 km/s, and half by those that live longer than 0.07 ps. These medians follow whichever modes still carry the heat, so more scattering can raise them.", "By frequency, in steps of 50 cm⁻¹ from zero, the shares of the heat are 23, 24, 15, 10, 20, 0, 1 and 5%, with 3% above 400. By branch, counted from the lowest at each wavevector, the first 6 carry 2, 10, 11, 9, 6 and 4%, and the other 18 together 58%.", "These are the 8 modes with the largest shares of the heat on this mesh of 1,331 wavevectors, each with its number of equivalent wavevectors, its frequency, speed and lifetime, and their joint share: branch 2 at q = (10/11, 4/11, 2/11), ×48, 38 cm⁻¹, 5.4 km/s, 0.10 ps, 2.4%; branch 3 at q = (10/11, 2/11, 0), ×24, 42 cm⁻¹, 5.4 km/s, 0.14 ps, 1.7%; branch 3 at q = (10/11, 4/11, 0), ×24, 39 cm⁻¹, 5.3 km/s, 0.11 ps, 1.3%; branch 4 at q = (9/11, 5/11, 1/11), ×48, 60 cm⁻¹, 5.0 km/s, 0.06 ps, 1.2%; branch 2 at q = (10/11, 2/11, 2/11), ×24, 41 cm⁻¹, 5.5 km/s, 0.09 ps, 1.2%; branch 2 at q = (9/11, 3/11, 1/11), ×48, 37 cm⁻¹, 4.5 km/s, 0.06 ps, 1.1%; branch 3 at q = (1, 1/11, 1/11), ×12, 34 cm⁻¹, 3.5 km/s, 0.41 ps, 1.0%; branch 1 at q = (9/11, 5/11, 1/11), ×48, 33 cm⁻¹, 4.0 km/s, 0.08 ps, 1.0%. The modes nearest Γ also stand for the longer waves that the mesh misses, so their shares, and those of the lowest frequencies, depend on the mesh. The four-phonon rates are sampled at random, so the lifetime and share of a mode that is scattered mostly that way can be far off.", "It would be 58% higher without four-phonon scattering, the same with one isotope of each element, and 1% lower by relaxation times, which treat every collision as resisting the flow. Tunnelling between modes gives 78% of it, or 0.40 W/(m K), which is left out of the shares of the heat above. In grains of 100 nm, whose walls scatter every phonon, it is 0.52 W/(m K), or 100% as much. That includes 0.40 W/(m K) of tunnelling, which was calculated again with the walls' scattering added to the modes' widths. Of the heat in those grains, tunnelling aside, half is carried below 107 cm⁻¹ and nine tenths below 240, and the lowest three branches carry 23%. Tunnelling isn't calculated again for the mean values without four-phonon scattering and with one isotope of each element, but is held at 0.40 W/(m K).", "By the fitted force constants, the lowest optical mode at Γ is 5 cm⁻¹, with 100% of its kinetic energy on F; and the lowest mode of the waves that double the cell, at X, is 17 cm⁻¹, moving the atoms mostly across the wavevector, with 100% of its kinetic energy on F. Under 40 cm⁻¹ the fit can be off by tens of cm⁻¹, and can hide a weak instability. A mode can be low because its atoms are heavy, so these shares needn't show which atom is held most loosely.", "At 300 K its phonons are strongly damped. Heat then also shifts their frequencies, which is left out, and can change the value by a third or more.", "In its harmonic spectrum, by frozen waves, a mode at Γ or on the zone's boundary is too soft, beside the calculation's noise, to be sure of its frequency or that it's real.", "The remaining notes are on the crystal's structure and ground state.", "The crystal's relaxation began in space group R-3 with 8 atoms in the primitive cell, and ended within 0.03 Å of the higher symmetry of space group Fm-3m."]}, "run_times": {"this_property": ["Drawing of randomly displaced supercells: 1 s on 4 vCPUs (AMD EPYC).", "r²SCAN single point, 54 runs: from 6 s (24 atoms, 4 k-points) to 20 s (32 atoms, 2×2×2 k-mesh) on 4 vCPUs (AMD EPYC), summing to 12 min.", "r²SCAN single point, 12 runs (40 atoms): from 8 s to 12 s (both of those: 2×2×2 k-mesh) on 16 vCPUs, summing to 2.0 min.", "r²SCAN DFPT permittivity and Born charges with their ground state (8 atoms, 4×4×4 k-mesh, further k-points of its own for the field's response): 16 s on 16 vCPUs (AMD EPYC).", "phono3py and FourPhonon, phonon Boltzmann transport with three-phonon scattering and randomly sampled four-phonon processes, after a fit of force constants to given forces (8 atoms, 1,331 three-phonon q-points): 54 s on 16 vCPUs (Intel Xeon).", "Together these used 98 vCPU-minutes."]}}